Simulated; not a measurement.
{"formula": "Sb2AsS2", "space_group": "C2/m", "property": "vacancy", "of": {"defect": "S vacancy", "site": ["S", "4i", 0.3996, 0, 0.0747], "charge": 0}, "method": {"name": "r²SCAN+rVV10 supercell, relaxed in a fixed cell", "program": "dft", "known_error": "In 25 pure metals the vacancy's energy was 0.3 eV from the measured one on average and up to 1.1 eV off, and five vacancies other than O's in compounds with a gap were 0.2 to 1.1 eV too low; no alloy or metallic compound was checked, and of magnetic compounds only two oxides, whose O vacancies were 0.3 and 0.9 eV too high."}, "notes": ["It is in a supercell of 60 atoms that repeats every 10.9 Å.", "In the compound the chemical potential of S is at most its element's, and wherever it is lower, the vacancy costs less by as much.", "Only the neutral defect was calculated, though in a crystal with a gap a charged one may cost less.", "An element's sites are numbered in the order in which the structure lists them.", "The values leave out spin–orbit coupling."], "caution": "The crystal's structure or ground state is in some doubt; see the notes after the results.", "values": {"formation_energy_with_its_atom_put_in_its_element_eV": 1.55, "the_same_with_no_atom_moved_eV": 1.97, "element_as": "orthorhombic S₈ (space group Fddd)", "change_of_net_moment_muB": 0.0}, "structure": {"cell": {"a": 10.886, "b": 3.95, "c": 12.747, "beta": 116.44}, "sites": [["Sb", "4i", 0.0499, 0, 0.3301], ["Sb", "4i", 0.1909, 0, 0.1011], ["As", "4i", 0.3949, 0, 0.5117], ["S", "4i", 0.2037, 0, 0.7369], ["S", "4i", 0.3996, 0, 0.0747]], "relaxed_in": "r²SCAN+rVV10", "starting_structure": "a measured one from the Crystallography Open Database"}, "ground_state": {"method": "r²SCAN+rVV10", "program": "dft", "energy_above_hull_meV_per_atom": 0, "magnetic_order": "none"}, "notes_on_the_results": {"notes": ["Of the sites that DFT relaxed, the cheapest is S2.", "Relaxing moves the nearest atoms: 3 Sb by between 0.34 Å inwards and 0.03 Å outwards.", "The crystal's gap in r²SCAN+rVV10 is 0.35 eV, and the vacancy leaves no level deep in it, and no free electrons or holes. Its filled levels lie in the valence band or near it, so any electrons that it frees lie that low, which doesn't rule out a deep donor.", "A learned potential (PET-OMat) gave DFT its first guesses, and found no other low minimum by pushing the atoms around this vacancy. From the undistorted crystal, DFT reached the same energy. Also relaxed: S1 from a pushed guess, 0.07 eV higher (its largest move is Sb's 0.76 Å and its shortest new contact is Sb–Sb at 3.13 Å); S1 from its first guess, 0.19 eV higher (its largest move is Sb's 0.49 Å).", "The remaining notes are on the crystal's structure and ground state.", "In r²SCAN+rVV10, a gap as narrow as this crystal's is often half the real one, or less."]}, "run_times": {"this_property": ["The learned potential PET-OMat, relaxations of a supercell with a vacancy (59 atoms, 2 defect positions): 34 s on 16 vCPUs (Intel Xeon).", "r²SCAN+rVV10 relaxation in a fixed cell, 6 runs (6 k-points): from 4.5 min (60 atoms, 5 steps) to 9.8 min (59 atoms, 10 steps) on 16 vCPUs, summing to 44 min.", "r²SCAN+rVV10 single point, 15 runs: from 15 s (10 atoms, 216 k-points) to 5.5 min (59 atoms, 6 k-points, spin-polarised) on 16 vCPUs, summing to 46 min.", "r²SCAN+rVV10 single point (10 atoms, 36 k-points): 15 s on 4 vCPUs (AMD EPYC).", "Together these used 24 vCPU-hours.", "Its runs, timed or not, include those on the perfect crystal, but not any shared ones behind its element's energy."]}}